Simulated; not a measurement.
{"formula": "Ni2GeSi", "space_group": "P2_1/m", "property": "dilute substitutional solute", "of": {"solute": "Ru"}, "method": {"name": "r²SCAN supercell, relaxed in a fixed cell and corrected for its strain", "program": "dft", "known_error": "In pure non-magnetic metals, plain r²SCAN missed 22 measured heats of solution by 0.13 eV on average and up to 0.5, 32 changes of volume by 0.6 Å³ and up to 3.8, with transition metals' the worst, and 18 bindings with a vacancy by 0.07 eV and up to 0.2, and all three heats at saturation were 0.3 to 0.7 eV too high; no compound was checked."}, "notes": ["One atom of Ru took the place of one of Ni or Si or Ge in a supercell of 64 atoms that repeats every 10.3 Å, and the atoms were relaxed in the fixed cell. Each of four unlike sites was calculated.", "No site between the atoms was calculated. Each relaxation kept its starting symmetry, so a lower form with less would have been missed. Zero-point motion and the entropy of vibrations are left out.", "An element's sites are numbered in the order in which the structure lists them."], "values": {"replaces": "Ni", "site": ["Ni", "2e", 0.001, 0.25, 0.2977], "heat_of_solution_from_its_element_eV": -0.77, "chemical_potential_of_the_replaced_atom_for_that_heat_from_its_element_eV": -0.64, "heat_of_solution_at_saturation_eV": 0.14, "change_of_volume_Å3_per_solute_atom": 4.0}, "structure": {"cell": {"a": 5.214, "b": 3.381, "c": 5.72, "beta": 90.08}, "sites": [["Ni", "2e", 0.001, 0.25, 0.2977], ["Ni", "2e", 0.5109, 0.25, 0.1806], ["Ge", "2e", 0.6874, 0.25, 0.588], ["Si", "2e", 0.1834, 0.25, 0.9211]], "relaxed_in": "r²SCAN", "starting_structure": "an ordered model of a disordered alloy, made by putting other elements into a structure from the Materials Project or the Crystallography Open Database and relaxing it with the learned potential PET-OMat"}, "ground_state": {"method": "r²SCAN", "program": "dft", "energy_above_hull_meV_per_atom": 33, "magnetic_order": "none"}, "notes_on_the_results": {"notes": ["Its heat of solution on Ni1 is −0.77 eV, counted from hcp Ru (space group P6_3/mmc), so dissolving it gives off heat. That is for the growth of the host that favours the solute most, with a chemical potential, counted from the element at 0 K, of −0.64 eV for Ni, in equilibrium with elemental Ge and solid NiSi from the Materials Project. It would be −0.69 eV on Ni2, 2.34 eV on Si and 2.35 eV on Ge, in the growth that favours each. So those differences aren't site preferences. In a growth in which the host is poorest in Ni, the Ru prefers the site of Ni1 to that of Ge by 3.12 eV. In a growth in which the host is poorest in Si, the Ru prefers the site of Ni1 to that of Si by 3.00 eV. In a growth in which the host is poorest in Ge, the Ru prefers the site of Ni1 to that of Ge by 3.12 eV. At saturation the heat on Ni1 is 0.14 eV, with chemical potentials, counted from the elements at 0 K, of −0.82 eV for Ru and −0.54 eV for Ni, in equilibrium with solid Ni₂Si from the Materials Project, solid Ru₂Ge₃ from the Materials Project and solid NiRuSi₂ (structure by analogy). That heat depends on how stable solid NiRuSi₂ really is, for which only a predicted structure was used. The higher that is, the less dissolves. The host lies 33 meV per atom above its competing phases, which set the chemical potentials. Its own atoms' are on average that much higher, and one element's may be several times that, which would shift the heats.", "Relaxing moves the nearest atoms: 3 Si by 0.02 Å outwards on average; 3 Ge by 0.05 Å outwards on average; 2 Ni by 0.04 Å outwards on average. By the cell's stress and the host's bulk modulus, each atom of Ru would swell the crystal by 4.0 Å³, or 32% of a mean atom's volume. The Ru has next to no moment."]}, "run_times": {"this_property": ["Choice of a supercell: 3 s on 16 vCPUs (Intel Xeon).", "r²SCAN single point, 11 runs: from 11 s (8 atoms, 1,440 k-points) to 5.0 min (64 atoms, 180 k-points) on 16 vCPUs (AMD EPYC), summing to 28 min.", "r²SCAN relaxation in a fixed cell, 8 runs (64 atoms, 3×3×3 k-mesh): from 69 s (4 steps) to 2.3 min (8 steps) on 16 vCPUs (AMD EPYC), summing to 12 min.", "Together these used 11 vCPU-hours.", "Its runs, timed or not, include those on the perfect crystal, but not any shared ones behind its elements' energies and its competing phases."]}}